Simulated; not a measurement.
{"formula": "CrTa2Se6", "space_group": "C2/m", "property": "electric field gradients and quadrupole couplings", "method": {"name": "r²SCAN+rVV10", "program": "dft", "known_error": "In our tests on 74 crystals, none a known magnet or with a U, 83 quadrupole couplings lay typically 10% from the measured ones, but small ones can be far off, and in four salts with nearly degenerate d orbitals Fe's Mössbauer splittings were mostly 1.6 to 3 times too large."}, "notes": ["The gradients are for atoms at rest. Vzz is the tensor's principal value of largest size. A coupling is the size of eQVzz/h, for the isotope's tabulated quadrupole moment Q (Stone, IAEA, INDC(NDS)-0833, 2021). A site's number counts its element's sites in the structure's order.", "Spin–orbit coupling is left out, which can move the gradients at and beside Ta. In our tests it moved some heavy elements' by next to nothing, and Bi's in Bi₂Se₃ by over half.", "The gradients are those of the magnetic state, whose order, uneven filling of the orbitals or slight distortion can give a site a gradient or an asymmetry that the structure's symmetry forbids. Where it makes a site's atoms differ, the largest is given. An NQR line leaves out the hyperfine field of that order, which would split it.", "The remaining notes are on the crystal's structure and ground state.", "Without a U, r²SCAN+rVV10 can turn an insulating sulfide or selenide with moments into a metal, as r²SCAN did GaV₄S₈ in our tests, though most such metals had no gap in HSE06 either.", "r²SCAN+rVV10 can give a metal moments that are too large, or that the real one lacks, and can choose the wrong order."], "caution": "Some of these results are doubtful; see the notes after them.", "values": {"sites": {"Cr": {"Vzz_1e21_V_per_m2": 2.37, "asymmetry": 0.99, "isotope": "53Cr", "quadrupole_coupling_size_MHz": 8.58, "highest_NQR_line_MHz": 4.94}, "Ta": {"Vzz_1e21_V_per_m2": -15.7, "asymmetry": 0.05, "isotope": "181Ta", "quadrupole_coupling_size_MHz": 1206, "highest_NQR_line_MHz": 258}, "Se1": {"Vzz_1e21_V_per_m2": 8.05, "asymmetry": 0.62}, "Se2": {"Vzz_1e21_V_per_m2": 2.47, "asymmetry": 0.91}, "Se3": {"Vzz_1e21_V_per_m2": -9.97, "asymmetry": 0.31}}}, "structure": {"cell": {"a": 16.171, "b": 3.521, "c": 7.575, "beta": 108.74}, "sites": [["Cr", "2a", 0, 0, 0], ["Ta", "4i", 0.341, 0, 0.6736], ["Se", "4i", 0.1646, 0, 0.082], ["Se", "4i", 0.1677, 0, 0.5831], ["Se", "4i", 0.4962, 0, 0.2376]], "relaxed_in": "r²SCAN+rVV10", "starting_structure": "a calculated one from the Alexandria database"}, "ground_state": {"method": "r²SCAN+rVV10", "program": "dft", "energy_above_hull_meV_per_atom": 10, "magnetic_order": "ferromagnetic", "kind_of_order_is_decided_in_this_method": false}, "notes_on_the_results": {"notes": ["By Löwdin's projections, Cr's d orbitals hold 4.84 electrons, and dxy + dx²−y² − (dxz + dyz)/2 − dz² is +0.05, with z along the axis of Vzz. These counts move charge from anions to cations, so they compare only between sites with like neighbours, and to about 0.03 electron. A positive imbalance makes Vzz more positive, but uneven p orbitals, which aren't counted, often outweigh it.", "At Ta, Se1, Se2 and Se3, a coarser mesh of k-points may change the gradient by up to a quarter, or by 0.04 × 10²¹ V/m² where it is small.", "Where the asymmetry is near 1, Vzz's sign and axis say little.", "The remaining notes are on the crystal's structure and ground state.", "The magnetic order is undecided, since the lowest states are too close to rank with confidence."]}, "run_times": {"this_property": ["r²SCAN+rVV10 single point with electric field gradients, 2 runs (9 atoms, spin-polarised): 68 s (972 k-points) and 2.5 min (2,112 k-points) on 16 vCPUs (AMD EPYC).", "r²SCAN+rVV10 single point (9 atoms, 640 k-points, spin-polarised): 78 s on 16 vCPUs (AMD EPYC).", "Together these used 79 vCPU-minutes."]}}